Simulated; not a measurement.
{"formula": "Ba3BiRuIrO9", "space_group": "Cc", "property": "electric field gradients and quadrupole couplings", "method": {"name": "r²SCAN", "program": "dft", "known_error": "These runs use the DFT code's usual PAW data, as the ground state did."}, "notes": ["Spin–orbit coupling is left out, which can move the gradients at and beside Bi and Ir. In our tests it moved some heavy elements' by next to nothing, and Bi's in Bi₂Se₃ by over half.", "The gradients are those of the magnetic state, whose order, uneven filling of the orbitals or slight distortion can give a site a gradient or an asymmetry that the structure's symmetry forbids. Where it makes a site's atoms differ, the largest is given. An NQR line leaves out the hyperfine field of that order, which would split it.", "The gradient at Ru depends on how its open d shell is filled, which spin–orbit coupling, left out here, can change. In our tests on four salts of Fe with nearly degenerate d orbitals, the splittings were mostly 1.6 to 3 times too large.", "The remaining notes are on the crystal's structure and ground state.", "The magnetic orders were compared without spin–orbit coupling, which is strong on Ru, and can change which is lowest.", "r²SCAN can choose the wrong magnetic order, or give one to a crystal that really has none."], "caution": "The crystal's structure or ground state is in some doubt; see the notes after the results.", "values": {"sites": {"Ba1": {"Vzz_1e21_V_per_m2": 8.9, "asymmetry": 0.59, "isotope": "137Ba", "quadrupole_coupling_size_MHz": 50.8, "highest_NQR_line_MHz": 26.8}, "Ba2": {"Vzz_1e21_V_per_m2": 3.38, "asymmetry": 0.7, "isotope": "137Ba", "quadrupole_coupling_size_MHz": 19.3, "highest_NQR_line_MHz": 10.4}, "Ba3": {"Vzz_1e21_V_per_m2": 4.47, "asymmetry": 0.34, "isotope": "137Ba", "quadrupole_coupling_size_MHz": 25.5, "highest_NQR_line_MHz": 13.0}, "Bi": {"Vzz_1e21_V_per_m2": 3.15, "asymmetry": 0.15, "Vzz_axis": "towards a neighbouring O", "isotope": "209Bi", "quadrupole_coupling_size_MHz": 32.2, "highest_NQR_line_MHz": 5.35}, "Ru": {"Vzz_1e21_V_per_m2": 1.88, "asymmetry": 0.73, "isotope": "101Ru", "quadrupole_coupling_size_MHz": 20.9, "highest_NQR_line_MHz": 5.78}, "Ir": {"Vzz_1e21_V_per_m2": 39.5, "asymmetry": 0.22, "isotope": "191Ir", "quadrupole_coupling_size_MHz": 779, "highest_NQR_line_MHz": 393}, "O1": {"Vzz_1e21_V_per_m2": 8.03, "asymmetry": 0.14, "isotope": "17O", "quadrupole_coupling_size_MHz": 4.97, "highest_NQR_line_MHz": 1.48}, "O2": {"Vzz_1e21_V_per_m2": 10.2, "asymmetry": 0.36, "isotope": "17O", "quadrupole_coupling_size_MHz": 6.29, "highest_NQR_line_MHz": 1.84}, "O3": {"Vzz_1e21_V_per_m2": 10.4, "asymmetry": 0.22, "isotope": "17O", "quadrupole_coupling_size_MHz": 6.42, "highest_NQR_line_MHz": 1.91}, "O4": {"Vzz_1e21_V_per_m2": -8.17, "asymmetry": 0.25, "isotope": "17O", "quadrupole_coupling_size_MHz": 5.06, "highest_NQR_line_MHz": 1.5}, "O5": {"Vzz_1e21_V_per_m2": -7.85, "asymmetry": 0.34, "isotope": "17O", "quadrupole_coupling_size_MHz": 4.86, "highest_NQR_line_MHz": 1.43}, "O6": {"Vzz_1e21_V_per_m2": 7.82, "asymmetry": 0.23, "isotope": "17O", "quadrupole_coupling_size_MHz": 4.84, "highest_NQR_line_MHz": 1.44}, "O7": {"Vzz_1e21_V_per_m2": 7.72, "asymmetry": 0.13, "isotope": "17O", "quadrupole_coupling_size_MHz": 4.78, "highest_NQR_line_MHz": 1.43}, "O8": {"Vzz_1e21_V_per_m2": 10.8, "asymmetry": 0.2, "isotope": "17O", "quadrupole_coupling_size_MHz": 6.7, "highest_NQR_line_MHz": 1.99}, "O9": {"Vzz_1e21_V_per_m2": -7.66, "asymmetry": 0.36, "isotope": "17O", "quadrupole_coupling_size_MHz": 4.74, "highest_NQR_line_MHz": 1.39}}}, "structure": {"cell": {"a": 5.957, "b": 10.276, "c": 14.764, "beta": 91.84}, "sites": [["Ba", "4a", 0, 0.0054, 0], ["Ba", "4a", 0.0025, 0.3323, 0.3447], ["Ba", "4a", 0.4892, 0.1651, 0.1525], ["Bi", "4a", 0.4943, 0.4992, 0.2481], ["Ru", "4a", 0.0117, 0.3349, 0.9165], ["Ir", "4a", 0.4823, 0.1657, 0.5851], ["O", "4a", 0.0329, 0.1764, 0.8482], ["O", "4a", 0.1915, 0.4062, 0.1798], ["O", "4a", 0.2254, 0.0921, 0.6513], ["O", "4a", 0.2325, 0.2607, 0.0105], ["O", "4a", 0.2635, 0.2401, 0.4894], ["O", "4a", 0.2613, 0.4087, 0.8544], ["O", "4a", 0.3032, 0.0908, 0.3295], ["O", "4a", 0.4608, 0.3273, 0.6594], ["O", "4a", 0.4993, 0.0081, 0.4999]], "relaxed_in": "r²SCAN", "starting_structure": "a calculated one from the Materials Project"}, "ground_state": {"method": "r²SCAN", "program": "dft", "energy_above_hull_meV_per_atom": 11, "magnetic_order": "antiferromagnetic"}, "notes_on_the_results": {"notes": ["The gradients are for atoms at rest. Vzz is the tensor's principal value of largest size. A coupling is the size of eQVzz/h, for the isotope's tabulated quadrupole moment Q (Stone, IAEA, INDC(NDS)-0833, 2021, and for Bi arXiv:2503.19488). A site's number counts its element's sites in the structure's order.", "By Löwdin's projections in the DFT code, Bi's p orbital along the axis of Vzz holds 0.52 electrons, and the two across it 0.52 each on average. These counts move charge from anions to cations, so they compare only between sites with like neighbours, and to about 0.03 electron. In our tests an imbalance of under 0.2 electron followed the gradient poorly.", "The gradient at Ir is less sure than the known error says.", "The remaining notes are on the crystal's structure and ground state.", "The ground state's band edges weren't searched for again with spin–orbit coupling, so its gap with that may be too wide.", "Without a U, the gap in r²SCAN of a compound with moments on an open d shell can be several times too narrow."]}, "run_times": {"this_property": ["r²SCAN single point with electric field gradients (60 atoms, 48 k-points, spin-polarised): 2.4 min on 16 vCPUs (Intel Xeon).", "r²SCAN single point (60 atoms, 48 k-points, spin-polarised): 12 min on 16 vCPUs (AMD EPYC).", "Together these used 3.8 vCPU-hours."]}}